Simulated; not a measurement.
{"formula": "CsHgF6", "space_group": "C2/m", "property": "band gap", "method": {"name": "HSE06, without phonons or spin–orbit coupling, but for the values that name the coupling", "program": "dft", "known_error": "We have no test on such magnets, and in our tests on 44 magnetic insulators of 3d metals HSE06 missed the measured gap by 0.7 eV on average."}, "notes": ["Whether the gap is direct is judged in the zone of the magnetic cell, which is twice as large as the crystal's primitive cell and folds its bands.", "That is with the moments along c, and is only an estimate, since a magnet's band edges may be other states in the two methods.", "The remaining notes are on the crystal's structure and ground state.", "r²SCAN can choose the wrong magnetic order, or give one to a crystal that really has none."], "values": {"band_gap_eV": 1.63, "gap_type": "indirect", "least_direct_gap_eV": 1.71, "band_gap_with_spin_orbit_eV": 1.62, "sizes_of_the_largest_moments_within_atomic_spheres_μB": {"Hg": 0.23, "F": 0.2}}, "structure": {"cell": {"a": 9.315, "b": 6.014, "c": 6.617, "beta": 120.87}, "sites": [["Cs", "2a", 0, 0, 0], ["Hg", "2d", 0, 0.5, 0.5], ["F", "4i", 0.3483, 0, 0.6132], ["F", "8j", 0.1418, 0.2672, 0.7433]], "relaxed_in": "r²SCAN", "starting_structure": "a calculated one from the Alexandria database"}, "ground_state": {"method": "r²SCAN", "program": "dft", "energy_above_hull_meV_per_atom": 54, "band_gap_eV": 0.47, "band_gap_with_spin_orbit_eV": 0.46, "magnetic_order": "antiferromagnetic"}, "notes_on_the_results": {"notes": ["The gap with spin–orbit coupling is HSE06's, less the 0.01 eV that the coupling takes from the gap in r²SCAN on this structure."]}, "run_times": {"this_property": ["HSE06 single point with band energies (16 atoms, 24 k-points, bands at 6 k-points, spin-polarised): 74 s on 16 vCPUs (Intel Xeon)."]}}